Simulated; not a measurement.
{"formula": "BaHfSi3O9", "space_group": "P-6c2", "property": "point defect", "of": {"defect": "F on O's site", "site": ["O", "12l", 0.0869, 0.4081, 0.1165]}, "method": {"name": "r²SCAN supercell at one k-point, searched from several starting structures in PBEsol, corrected for its size, and set against HSE06's band edges", "program": "VASP 6.6.1, with our DFT code for the band edges and the permittivity, and pydefect 0.10.1 for the correction", "known_error": "Twenty donors' levels were 0.15 eV from measured ones on average, but the seven deeper than 0.1 eV were 0.4 off and the worst 1.4; formation energies were 0.5 eV off for Schottky and Frenkel pairs, nearly all in halides, and a like calculation of neutral oxygen vacancies was 0.8 eV off."}, "notes": ["Charges from +1 to −1 were calculated, in a supercell of 84 atoms whose images lie 10.0 Å apart. There, at one mean-value k-point, away from Γ, VASP relaxed twelve defect structures with PBEsol, and then, with r²SCAN, the best at each charge that the defect held. A relaxation stops, often at its first step in the second functional, once it is predicted to gain under 4 meV more in the first or 8 meV in the second, and that gain is counted. One that runs out of steps may have up to 50 meV left. The size correction (after Kumagai and Oba) uses a static permittivity of 8.5 to 8.9 by axis. Of two sites it is on the one that is lowest at a charge of +1, by 0.92 eV in PBEsol. Its other charges were started only there, and on another site its levels may differ.", "The remaining notes are on the crystal's structure and ground state.", "The gap in r²SCAN is typically 20 to 30% too narrow, by our tests."], "caution": "Some of these results are doubtful; see the notes after them.", "structure": {"cell": {"a": 6.772, "c": 10.021}, "sites": [["Ba", "2a", 0, 0, 0], ["Hf", "2c", "1/3", "2/3", 0], ["Si", "6k", 0.4443, 0.0529, 0.25], ["O", "6k", 0.4202, 0.2827, 0.25], ["O", "12l", 0.0869, 0.4081, 0.1165]], "relaxed_in": "r²SCAN", "starting_structure": "a calculated one from the Materials Project"}, "values": {"host_band_gap_eV": 6.48, "stable_charges": [1, -1], "transition_levels": [{"charges": "+1/-1", "above_valence_band_eV": 5.18, "below_conduction_band_eV": 1.29}], "formation_energy_with_fermi_level_at_valence_band_top_eV": {"+1": -3.05, "-1": 7.32}, "formation_energy_with_fermi_level_in_mid_gap_eV": 0.19, "growth_for_these_energies": {"favours_the_defect": "most", "chemical_potentials_from_elements_at_0_K_eV": {"F": -4.77, "O": -4.53}, "in_equilibrium_with": ["elemental Si", "solid HfSiO₄ from the Materials Project", "solid BaF₂ from the Materials Project", "solid SiO₂ from the Materials Project"]}}, "ground_state": {"method": "r²SCAN", "program": "our DFT code", "energy_above_hull_meV_per_atom": 0, "magnetic_order": "none"}, "notes_on_the_results": {"notes": ["Aligned by the mean electrostatic potential, HSE06's valence-band top lies 0.81 eV below r²SCAN's, and its conduction-band bottom 0.36 eV above r²SCAN's, whose gap is 5.31 eV with the supercell's settings. These values leave out spin–orbit coupling, which hardly changes the ground state's gap. Unless it is said below, a deep level stays put while those edges move, so its depth changes by that edge's shift.", "The level (+1/−1) takes more than one electron at once (negative U), and there the charge 0 lies 0.58 eV higher with its electron self-trapped (and its self-interaction taken out).", "At a charge of +1, it has 1 Si at 1.66 Å and 1 Hf at 2.32 Å, where O had 1 Si at 1.61 Å and 1 Hf at 2.07 Å. At a charge of −1, it has 1 Hf at 2.08 Å, 2 O at 2.49 to 2.52 Å and 1 Ba at 2.51 Å, where O had 1 Si at 1.61 Å and 1 Hf at 2.07 Å (of which 1 Si is now 2.66 Å away), and lies 1.4 Å off the site.", "These further numbers aren't settled. The distortion that traps the electron costs 2.22 eV, so that its light would peak at 3.54 eV.", "With the Fermi level at the valence-band top, the formation energy is 2.71 eV at a charge of 0. By these runs that charge is never stable.", "F₂ and O₂ are taken as no richer than at 1000 K and 1 bar, and all else is at 0 K. With the Fermi level less than 3.05 eV above the valence-band top its energy is below zero, so it would form until it had pushed the Fermi level back.", "Only the nearest neighbours are listed, so longer bonds may be left out. HSE06 often makes so wide a gap too narrow, by a few tenths of an eV or, in the widest, by over 2 eV, so levels may lie further from one edge or both than is given, and one just inside the true gap may be missed. The edges' error also passes into the formation energies of charged states, and of those with a shallow or localised carrier."]}, "run_times": {"this_property": ["Our DFT code, r²SCAN single point (28 atoms, 48 k-points): 12 s on 4 vCPUs (AMD EPYC 9R45).", "Our DFT code, HSE06 single point with band energies (28 atoms, 18 k-points, bands at 1 k-point): 69 s on 16 vCPUs (AMD EPYC).", "Our DFT code, r²SCAN single point with band energies (28 atoms, 75 k-points, bands at 4 k-points): 25 s on 4 vCPUs (AMD EPYC).", "Our DFT code, r²SCAN DFPT Γ-point phonons, permittivity and Born charges with their ground state (28 atoms, 48 k-points, further k-points of its own for the field's response): 93 s on 16 vCPUs (AMD EPYC).", "pydefect, finite-size charge corrections, 14 runs: 2 to 5 s each on 4 vCPUs, summing to 34 s.", "Its runs, timed or not, include those on the perfect crystal, and any on an element, but not those behind its hull of competing phases."]}}